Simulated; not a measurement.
{"material": "amorphous SiO₂/largely crystalline HfO₂ with an oxide layer of 50% Ba and 50% Po", "family": "dipole layers between amorphous silica and largely crystalline hafnia", "design": {"dopant": "Ba", "codopant": "Po", "share": 50}, "added_cations_1e14_per_cm2": {"Ba": 3.63, "Po": 3.63}, "method": "Learned potentials made this structure. NEP89 quenched the two films, and PET-MAD relaxed them, and then, with every mass set to 25 u, melted the middle of the stack at 5000 K, held it at 3200 K for 4.5 ps, cooled it to 1400 K in 9 ps and then to 100 K, and relaxed it. r²SCAN at 500 eV (PAW, Γ point, dipole correction) then relaxed it for up to 12 steps, towards 0.12 eV/Å. Atoms tagged 0 stayed where the potentials put them, and those tagged 2 moved as one body. The undoped stacks' and crystalline oxides' values were calculated beforehand in the DFT code, with the same PAW files. A threshold shift is the vacuum step of a blank, which is the same stack with a layer of HfO₂, less this stack's.", "check_against_measurements": "This method missed its check: for six elements, differences between mean shifts were 0.32 V off, where 0.25 was allowed and predicting no change gives 0.44. That supports a large change's direction, and not its size. The other quantities are unchecked. No measured shift was compared for Ba. No measured shift was compared for Po.", "limits": "There is no silicon channel, gate metal or fixed charge, and the layer was put at the interface by hand. The potentials have no explicit long-range electrostatics. PET-MAD's energies favour large dipoles more than r²SCAN's do, so it probably exaggerates differences between layers. The slab's free faces can set its gap. The melt's height is fixed by an assumed volume for each oxide, which the added thickness mostly repeats.", "note": "This is one small glass. Its step scatters from glass to glass by 0.6 to 1.2 V, depending on the layer, so only the mean of many is a prediction. A state's shares are as the DFT code divides it among the atoms, and another division would give other shares.", "zero_of_the_shifts": "The blank only adds HfO₂ to HfO₂, which should shift nothing, yet its vacuum step lies 0.26 ± 0.05 V from that of the stack with no layer, for an unknown cause. So the zero of these shifts is unsure by about that much, and those from the blank were mostly more negative than the measured ones.", "threshold_shift_of_all_cells_V": {"mean": -1.152, "standard_error": 0.073, "cells": 127, "mean_from_the_stack_with_no_layer": -0.888}, "r2SCAN": {"vacuum_step_hafnia_less_silica_eV": 0.903, "slab_gap_eV": 2.541, "highest_filled_state_shares": {"Si": 0.0, "O": 0.96, "Hf": 0.04, "Po": 0.0, "Ba": 0.0}, "lowest_empty_state_shares": {"Si": 0.01, "O": 0.5, "Hf": 0.05, "Po": 0.44, "Ba": 0.01}, "threshold_shift_V": -2.308, "largest_force_left_eV_per_angstrom": 0.098, "dopants": {"Ba": {"effective_coordination_number": 5.21, "oxygen_bond_angstrom": 2.664, "share_of_its_oxygens_on_Si": 0.5, "share_of_its_oxygens_on_Hf": 0.45}, "Po": {"effective_coordination_number": 3.89, "oxygen_bond_angstrom": 2.095, "share_of_its_oxygens_on_Si": 0.27, "share_of_its_oxygens_on_Hf": 0.6}}, "Si_O_Si_bridges": 44, "oxygens_on_one_Si": 8, "O_O_bonds": 0}, "structure_from_the_learned_potentials": {"cell_angstrom": [10.5, 10.5, 29.0], "elements": "Si O Si O O Si Si O Si O O O O Si O Si O O O O Si O Si O O Si Si Si O O O O Si O O Si O O O Si O O O Si O Si O O O O O O O Si Si O O O O O O O Si Si Si O Si O O Si O O O Hf O O O Hf Hf O Hf O O O O O O O O O O Hf O O O Hf O O O Hf O O O O O Hf O O O Hf O Hf O Hf Hf O Hf O O O O O Hf Hf O Hf Hf O O O Hf O Hf Hf O O Hf O O O Hf O Hf Hf O Po O O Ba Ba O Po O O O O O Po O Po Ba Ba O O", "tags": "00001100011011111111101000011110101011010100110101001100111000000000110012211121221212212221111111212211222122122122121112221111221221122122211111111111111111111111", "positions_angstrom": [[4.75, 7.036, 8.386], [2.42, 5.132, 5.64], [0.911, 1.338, 5.905], [9.968, 1.146, 5.136], [8.22, 8.791, 12.297], [7.233, 5.549, 9.036], [4.015, 5.354, 6.018], [6.361, 6.863, 8.596], [9.177, 10.267, 5.569], [10.085, 7.608, 9.397], [7.109, 1.64, 13.946], [8.077, 5.046, 7.738], [2.257, 4.14, 10.352], [4.315, 0.841, 10.848], [6.267, 4.666, 9.978], [0.969, 7.157, 12.641], [1.78, 6.36, 8.754], [1.366, 6.214, 13.86], [4.517, 0.932, 9.237], [1.931, 8.852, 9.384], [1.515, 4.768, 9.074], [4.184, 5.686, 7.626], [3.045, 8.474, 10.53], [8.884, 2.545, 7.851], [4.571, 6.675, 5.23], [6.017, 2.934, 5.993], [1.333, 4.062, 6.234], [7.009, 1.938, 12.378], [2.264, 7.67, 11.732], [4.646, 4.46, 12.03], [3.855, 9.761, 11.115], [9.097, 10.41, 7.209], [9.925, 1.24, 11.181], [2.568, 8.235, 5.249], [5.65, 1.221, 11.737], [8.727, 3.839, 6.877], [0.208, 8.394, 13.317], [7.095, 0.98, 9.351], [7.56, 3.459, 5.788], [9.844, 6.185, 10.201], [10.188, 4.301, 6.24], [7.068, 3.584, 12.232], [1.618, 2.688, 5.399], [0.97, 7.788, 8.602], [10.419, 4.869, 9.458], [9.505, 9.481, 13.02], [4.386, 8.223, 7.326], [10.357, 10.397, 11.946], [6.209, 0.022, 7.244], [9.848, 0.719, 9.624], [0.701, 8.116, 7.067], [10.209, 9.089, 5.048], [10.153, 2.644, 14.451], [2.045, 2.989, 11.517], [6.171, 10.5, 5.614], [0.667, 1.459, 7.504], [8.263, 6.139, 10.131], [3.067, 1.762, 11.27], [4.163, 7.478, 9.838], [5.818, 1.536, 5.153], [7.659, 10.104, 5.039], [1.819, 3.884, 7.755], [4.148, 8.184, 5.703], [5.887, 1.155, 8.354], [1.2, 8.951, 5.763], [4.926, 4.071, 5.6], [9.696, 1.158, 8.095], [5.078, 9.391, 5.113], [10.425, 6.316, 11.685], [6.152, 4.794, 11.636], [1.77, 10.483, 5.774], [5.759, 2.565, 7.563], [1.333, 7.562, 20.324], [4.163, 2.316, 23.537], [0.163, 9.32, 21.949], [4.051, 4.046, 20.262], [10.474, 1.0, 16.406], [5.459, 9.217, 19.897], [6.829, 7.566, 22.434], [2.236, 3.616, 12.995], [4.166, 5.814, 23.536], [3.02, 0.566, 23.959], [7.522, 0.435, 16.653], [5.462, 7.564, 23.906], [7.943, 3.354, 16.201], [0.165, 5.818, 21.948], [5.413, 9.318, 21.95], [6.616, 0.606, 20.36], [0.21, 4.066, 23.903], [7.939, 2.316, 22.145], [7.941, 5.816, 22.143], [2.583, 4.072, 18.836], [9.345, 4.232, 19.769], [2.652, 1.17, 15.394], [6.08, 5.208, 17.886], [5.321, 5.691, 19.823], [1.117, 2.78, 18.14], [1.325, 0.683, 20.329], [8.269, 4.066, 23.956], [10.251, 6.006, 19.746], [5.41, 2.317, 21.95], [3.021, 7.567, 23.958], [9.213, 10.231, 14.375], [8.682, 5.924, 17.989], [0.16, 2.315, 21.946], [9.415, 2.315, 23.533], [3.019, 4.067, 23.961], [6.498, 7.366, 20.367], [5.461, 4.065, 23.906], [9.418, 9.315, 23.537], [6.691, 4.215, 20.221], [9.414, 5.815, 23.534], [0.213, 0.567, 23.906], [7.787, 4.014, 18.3], [1.578, 4.066, 22.433], [2.691, 9.317, 22.146], [0.366, 9.448, 19.818], [5.414, 5.816, 21.949], [3.731, 5.666, 18.276], [9.446, 7.891, 19.348], [1.339, 9.034, 18.098], [8.272, 0.568, 23.961], [4.165, 9.316, 23.535], [6.828, 0.566, 22.435], [4.11, 7.762, 19.574], [7.729, 0.736, 18.624], [2.495, 7.416, 18.458], [6.398, 2.318, 18.384], [2.688, 2.317, 22.148], [2.692, 5.815, 22.146], [4.96, 2.146, 19.775], [5.461, 0.568, 23.908], [1.578, 0.565, 22.431], [4.845, 6.214, 16.553], [7.074, 9.218, 18.622], [7.94, 9.316, 22.152], [1.58, 7.566, 22.432], [4.302, 0.274, 19.45], [8.271, 7.563, 23.96], [0.212, 7.567, 23.904], [6.827, 4.066, 22.432], [9.425, 0.31, 19.636], [8.662, 1.486, 15.422], [10.484, 2.327, 19.749], [6.328, 7.588, 16.65], [8.21, 7.892, 17.466], [8.422, 1.549, 11.661], [0.506, 2.431, 11.336], [1.462, 9.425, 15.601], [7.721, 9.202, 9.753], [6.773, 6.199, 12.233], [1.226, 2.507, 15.898], [3.78, 2.646, 18.155], [5.406, 6.227, 14.532], [3.754, 4.551, 15.484], [8.286, 7.144, 14.715], [8.951, 2.322, 18.383], [6.693, 7.698, 13.754], [1.31, 3.968, 20.38], [3.42, 5.271, 13.599], [5.128, 2.104, 16.056], [8.886, 4.734, 14.131], [1.191, 5.798, 18.37], [3.348, 7.58, 16.595]]}, "structure_after_r2SCAN": {"cell_angstrom": [10.5, 10.5, 29.0], "elements": "Si O Si O O Si Si O Si O O O O Si O Si O O O O Si O Si O O Si Si Si O O O O Si O O Si O O O Si O O O Si O Si O O O O O O O Si Si O O O O O O O Si Si Si O Si O O Si O O O Hf O O O Hf Hf O Hf O O O O O O O O O O Hf O O O Hf O O O Hf O O O O O Hf O O O Hf O Hf O Hf Hf O Hf O O O O O Hf Hf O Hf Hf O O O Hf O Hf Hf O O Hf O O O Hf O Hf Hf O Po O O Ba Ba O Po O O O O O Po O Po Ba Ba O O", "tags": "00001100011011111111101000011110101011010100110101001100111000000000110012211121221212212221111111212211222122122122121112221111221221122122211111111111111111111111", "positions_angstrom": [[4.75, 7.036, 8.386], [2.42, 5.132, 5.64], [0.911, 1.338, 5.905], [9.968, 1.146, 5.136], [8.183, 8.519, 12.144], [7.217, 5.528, 9.035], [4.015, 5.354, 6.018], [6.361, 6.863, 8.596], [9.177, 10.267, 5.569], [10.079, 7.584, 9.391], [7.051, 1.516, 13.894], [8.077, 5.046, 7.738], [2.147, 4.079, 10.354], [4.256, 0.776, 10.795], [6.235, 4.589, 9.886], [0.99, 7.038, 12.595], [1.767, 6.347, 8.764], [1.515, 6.176, 13.82], [4.502, 0.881, 9.19], [1.935, 8.852, 9.356], [1.469, 4.755, 9.07], [4.184, 5.686, 7.626], [3.025, 8.431, 10.512], [8.884, 2.545, 7.851], [4.571, 6.675, 5.23], [6.017, 2.934, 5.993], [1.333, 4.062, 6.234], [6.942, 1.803, 12.33], [2.258, 7.609, 11.686], [4.538, 4.237, 11.878], [3.826, 9.708, 11.09], [9.097, 10.41, 7.209], [9.861, 1.108, 11.178], [2.568, 8.235, 5.249], [5.576, 1.12, 11.697], [8.727, 3.839, 6.877], [0.161, 8.239, 13.242], [7.094, 0.998, 9.344], [7.56, 3.459, 5.788], [9.821, 6.146, 10.177], [10.188, 4.301, 6.24], [6.978, 3.438, 12.129], [1.618, 2.688, 5.399], [0.97, 7.788, 8.602], [10.362, 4.854, 9.359], [9.398, 9.244, 12.906], [4.386, 8.223, 7.326], [10.268, 10.246, 11.911], [6.209, 0.022, 7.244], [9.827, 0.654, 9.599], [0.701, 8.116, 7.067], [10.209, 9.089, 5.048], [10.061, 2.246, 14.464], [1.95, 2.875, 11.468], [6.171, 10.5, 5.614], [0.667, 1.459, 7.504], [8.241, 6.1, 10.144], [2.982, 1.675, 11.167], [4.146, 7.442, 9.825], [5.818, 1.536, 5.153], [7.659, 10.104, 5.039], [1.819, 3.884, 7.755], [4.148, 8.184, 5.703], [5.887, 1.155, 8.354], [1.2, 8.951, 5.763], [4.926, 4.071, 5.6], [9.696, 1.158, 8.095], [5.078, 9.391, 5.113], [10.504, 6.168, 11.619], [6.047, 4.65, 11.547], [1.77, 10.483, 5.774], [5.759, 2.565, 7.563], [1.154, 6.884, 20.19], [3.921, 1.661, 23.424], [-0.079, 8.665, 21.835], [3.812, 3.404, 20.158], [10.396, 0.43, 16.274], [5.234, 8.594, 19.792], [6.587, 6.911, 22.321], [2.127, 3.443, 12.964], [3.924, 5.16, 23.422], [2.778, -0.088, 23.845], [7.294, -0.096, 16.488], [5.22, 6.91, 23.793], [7.729, 2.876, 16.175], [-0.077, 5.163, 21.835], [5.172, 8.664, 21.837], [6.399, -0.037, 20.224], [-0.032, 3.411, 23.79], [7.697, 1.661, 22.032], [7.7, 5.162, 22.03], [2.393, 3.454, 18.729], [9.116, 3.553, 19.675], [2.554, 0.681, 15.183], [5.96, 4.743, 17.819], [5.096, 5.084, 19.741], [0.926, 2.145, 18.047], [1.075, 0.023, 20.2], [8.028, 3.412, 23.843], [10.098, 5.29, 19.666], [5.169, 1.663, 21.836], [2.78, 6.912, 23.844], [8.928, 9.911, 14.251], [8.559, 5.291, 17.875], [-0.082, 1.66, 21.832], [9.173, 1.66, 23.42], [2.777, 3.412, 23.848], [6.275, 6.734, 20.233], [5.219, 3.41, 23.793], [9.176, 8.66, 23.423], [6.441, 3.572, 20.106], [9.172, 5.16, 23.42], [-0.029, -0.088, 23.792], [7.585, 3.408, 18.248], [1.336, 3.412, 22.319], [2.45, 8.662, 22.033], [0.151, 8.776, 19.722], [5.172, 5.161, 21.836], [3.556, 5.038, 18.135], [9.213, 7.196, 19.371], [1.053, 8.309, 17.958], [8.03, -0.087, 23.848], [3.923, 8.662, 23.422], [6.586, -0.088, 22.322], [3.889, 7.133, 19.471], [7.483, 0.1, 18.477], [2.292, 6.758, 18.342], [6.19, 1.717, 18.274], [2.447, 1.662, 22.034], [2.45, 5.16, 22.033], [4.74, 1.516, 19.66], [5.22, -0.087, 23.794], [1.336, -0.089, 22.318], [4.761, 5.686, 16.471], [6.817, 8.574, 18.446], [7.698, 8.662, 22.039], [1.338, 6.912, 22.319], [4.068, -0.35, 19.345], [8.029, 6.909, 23.847], [-0.03, 6.913, 23.791], [6.585, 3.412, 22.319], [9.211, -0.413, 19.372], [8.556, 1.037, 15.453], [10.278, 1.658, 19.616], [6.352, 7.029, 16.317], [8.128, 7.274, 17.488], [8.356, 1.403, 11.631], [0.418, 2.318, 11.31], [1.475, 8.897, 15.552], [7.682, 9.153, 9.773], [6.563, 6.064, 12.146], [1.144, 1.959, 15.826], [3.585, 2.038, 18.006], [5.417, 5.737, 14.441], [3.713, 4.138, 15.344], [8.422, 6.701, 14.54], [8.745, 1.668, 18.218], [6.7, 7.304, 13.922], [1.056, 3.374, 20.249], [3.404, 5.0, 13.527], [5.015, 1.614, 15.913], [8.622, 4.229, 14.197], [0.999, 5.141, 18.22], [3.288, 7.056, 16.53]]}, "run_times": ["melt and quench of 2 cells with the learned potential PET-MAD, 64 runs (164 atoms): 2,503 to 6,316 s each on 4 vCPUs (AMD EPYC, Intel Xeon).", "r²SCAN relaxation, 127 runs (164 atoms): 469 to 2,619 s each on 16 vCPUs (AMD EPYC, Intel Xeon).", "HSE06 single point, 4 runs (164 atoms): 750 to 1,124 s each on 16 vCPUs (AMD EPYC, Intel Xeon)."]}